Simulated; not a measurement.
{"series": "addition to dangling bonds, as the site's atoms change (reaction: SiH₂(g) → SiH₂*; crystal: Si; face: (001)-2×1; cover of the other sites: Cl; site: the two atoms of one dimer)", "what_changes": "the site's atoms", "about": "These values are gathered from the members' own records, and the series may have further members that aren't given here. A pair of members is compared in the methods that have both. The methods disagree on it if two put it in opposite orders, each by more than any stated margin, and it's otherwise too close to tell if one is within that margin. Signs are counted likewise. A percentage is null where the mean size is within the margin. Agreement between methods doesn't show that they're right.", "quantities": [{"quantity": "the largest rise on the whole way from the reactants to the products, any desorption included, in eV", "methods_and_checks": ["Plane-wave PAW DFT on slabs in the DFT code, with no zero-point terms. A learned potential proposed the structures, r²SCAN+rVV10 converged them, and any other method is a single point on those. This sort of step missed our check against measurements. Against the measured activation energy of acetylene's sticking on Si(001), with zero-point terms added and the lowest of our mechanisms, r²SCAN+rVV10 was 0.50 eV too low (311% of its size). On the same structures the error was 0.48 eV (302%) in HSE06-D3(BJ), 0.41 eV (255%) in rev-vdW-DF2, 0.01 eV (6%) in RPBE. An apparent activation energy of sticking is only a rough measure of the saddle's energy from the gas. RPBE has no dispersion term, so can put a state that dispersion binds, as it does a large adsorbed molecule, far too high. The methods' agreement is therefore also counted without it. A value “on a cluster” is a hybrid's on the slab, corrected to the named method on a cluster that is cut from it, and so isn't independent of that hybrid's."], "members": [{"member": "at the two atoms of one dimer (bare Ge and bare Ge)", "note": "No saddle was found. Its own record lists a doubt.", "r²SCAN+rVV10": 0.0}, {"member": "at the two atoms of one dimer (bare Si and bare Si)", "note": "No saddle was found. Its own record lists a doubt.", "r²SCAN+rVV10": 0.0}]}, {"quantity": "the reaction energy, in eV", "methods_and_checks": ["Plane-wave PAW DFT on slabs in the DFT code, with no zero-point terms. A learned potential proposed the structures, r²SCAN+rVV10 converged them, and any other method is a single point on those. This sort of step missed our check against measurements. Against the measured activation energy of acetylene's sticking on Si(001), with zero-point terms added and the lowest of our mechanisms, r²SCAN+rVV10 was 0.50 eV too low (311% of its size). On the same structures the error was 0.48 eV (302%) in HSE06-D3(BJ), 0.41 eV (255%) in rev-vdW-DF2, 0.01 eV (6%) in RPBE. An apparent activation energy of sticking is only a rough measure of the saddle's energy from the gas. RPBE has no dispersion term, so can put a state that dispersion binds, as it does a large adsorbed molecule, far too high. The methods' agreement is therefore also counted without it. A value “on a cluster” is a hybrid's on the slab, corrected to the named method on a cluster that is cut from it, and so isn't independent of that hybrid's."], "members": [{"member": "at the two atoms of one dimer (bare Ge and bare Ge)", "note": "Its own record lists a doubt.", "r²SCAN+rVV10": -3.56, "CCSD(T) on a cluster": -3.38, "HSE06-D3(BJ)": -3.51, "rev-vdW-DF2": -3.06, "RPBE": -2.6, "ωB97M-V": -3.21}, {"member": "at the two atoms of one dimer (bare Si and bare Si)", "note": "Its own record lists a doubt.", "r²SCAN+rVV10": -3.95, "CCSD(T) on a cluster": -3.64, "HSE06-D3(BJ)": -3.91, "rev-vdW-DF2": -3.52, "RPBE": -3.11, "ωB97M-V on a cluster": -3.57}], "agreement": {"margin": 0.03, "all methods but CCSD(T) on a cluster and RPBE and ωB97M-V on a cluster": {"on_each_member's_sign": {"agree": 2, "disagree": 0}, "on_each_pair's_order": {"agree": 1, "disagree": 0}}, "all methods": {"on_each_member's_sign": {"agree": 2, "disagree": 0}, "on_each_pair's_order": {"agree": 1, "disagree": 0}}, "HSE06-D3(BJ) against r²SCAN+rVV10": {"on_each_member's_sign": {"agree": 2, "disagree": 0}, "on_each_pair's_order": {"agree": 1, "disagree": 0}, "mean_difference": 0.045, "mean_absolute_difference_as_percent_of_the_mean_size": 1.2, "mean_absolute_difference_in_changes_between_members_as_percent_of_their_mean_size": 2.6}, "rev-vdW-DF2 against r²SCAN+rVV10": {"on_each_member's_sign": {"agree": 2, "disagree": 0}, "on_each_pair's_order": {"agree": 1, "disagree": 0}, "mean_difference": 0.465, "mean_absolute_difference_as_percent_of_the_mean_size": 12.4, "mean_absolute_difference_in_changes_between_members_as_percent_of_their_mean_size": 17.9}, "CCSD(T) on a cluster against r²SCAN+rVV10": {"on_each_member's_sign": {"agree": 2, "disagree": 0}, "on_each_pair's_order": {"agree": 1, "disagree": 0}, "mean_difference": 0.245, "mean_absolute_difference_as_percent_of_the_mean_size": 6.5, "mean_absolute_difference_in_changes_between_members_as_percent_of_their_mean_size": 33.3}, "RPBE against r²SCAN+rVV10": {"on_each_member's_sign": {"agree": 2, "disagree": 0}, "on_each_pair's_order": {"agree": 1, "disagree": 0}, "mean_difference": 0.9, "mean_absolute_difference_as_percent_of_the_mean_size": 24.0, "mean_absolute_difference_in_changes_between_members_as_percent_of_their_mean_size": 30.8}}}]}